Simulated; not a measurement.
{"formula": "GeSi2H", "space_group": "P-3m1", "property": "spin–orbit splittings at the band edges", "method": {"name": "r²SCAN with spin–orbit coupling", "program": "dft", "known_error": "In our tests on 11 semiconductors with no atom heavier than tellurium, r²SCAN's split-off energies were typically 5% under the measured ones (in Carrier and Wei, arXiv:cond-mat/0403409), while its gaps are usually too narrow, and its spin splittings have had only one test against measurement (Sakano et al., arXiv:1205.3005)."}, "notes": ["The bands, and so the gap, were made self-consistent with spin–orbit coupling, with no atom moved.", "The crystal has an inversion, which with time reversal keeps every level twofold, so no band's spins are split.", "Coordinates of k are in the reciprocal axes of the conventional cell."], "caution": "The crystal's structure or ground state is in some doubt; see the notes after the results.", "structure": {"cell": {"a": 3.886, "c": 11.332}, "sites": [["Ge", "2d", "1/3", "2/3", 0.0387], ["Si", "2d", "1/3", "2/3", 0.2509], ["Si", "2d", "1/3", "2/3", 0.6841], ["H", "2d", "1/3", "2/3", 0.5523]], "relaxed_in": "r²SCAN+rVV10", "starting_structure": "a calculated one, made by putting other elements into a structure from the Materials Project or the Crystallography Open Database and relaxing it with the learned potential PET-OMat"}, "values": {"r²SCAN_gap_without_the_coupling_eV": 0.87, "r²SCAN_gap_with_the_coupling_eV": 0.8, "valence_top_at": "A", "conduction_bottom_at": "near k = (0.43, 0, 0.31)", "valence_spin_splitting_meV": 0, "valence_spin_splitting_coefficient_α_eV_Å": 0, "conduction_spin_splitting_meV": 0, "conduction_spin_splitting_coefficient_α_eV_Å": 0}, "ground_state": {"method": "r²SCAN+rVV10", "program": "dft", "energy_above_hull_meV_per_atom": 44, "magnetic_order": "none"}, "notes_on_the_results": {"notes": ["Without the coupling, neither edge is a threefold level that lies clear of the other bands, so no split-off energy is given.", "The remaining notes are on the crystal's structure and ground state.", "At its size, the gap in r²SCAN+rVV10 is typically 20 to 40% too narrow, by our tests, and can be under half the real one."]}, "run_times": {"this_property": ["r²SCAN single point, 2 runs (8 atoms): 5 s (72 k-points) and 8 s (400 k-points) on 4 vCPUs (Intel Xeon).", "r²SCAN single point with band energies, 3 runs (8 atoms, 192 k-points): from 7 s (bands at 36 k-points) to 16 s (bands at 54 k-points) on 4 vCPUs (Intel Xeon), summing to 34 s.", "r²SCAN+SOC single point with band energies (8 atoms, 144 k-points, with a search for the band edges over many further k-points): 8 s on 16 vCPUs (Intel Xeon).", "Together these used 5.3 vCPU-minutes."]}}